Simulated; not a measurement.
{"material": "amorphous In₈₇Ge₁₃ oxide", "family": "amorphous oxide semiconductors", "design": {"base": "In", "second": "Ge", "second_percent": 13, "third": null, "third_percent": 0, "fourth": null, "fourth_percent": 0}, "nominal_atomic_percent": {"Ge": 5.07, "In": 33.92, "O": 61.01}, "method": "The learned potential PET-MAD-S 1.6 cooled 6 melts of about 100 atoms (starting temperature 3000 to 3500 K) at 67 to 230 K/ps, with its pressure corrected to DFT's, to 45% of their starting temperature, and then to 300 K in a few ps. r²SCAN+rVV10 then relaxed each glass's atoms and volume at 0 K. Springs kept the hot anions from pairing. So fast a quench leaves more disorder than a real glass has, and the composition may really crystallise or unmix. VASP then calculated the cells in r²SCAN+rVV10 at one k-point, without spin. A cell counts as relaxed if no force is over 0.15 eV/Å. A learned potential proposes how the ions follow a strain or a field, and directions in which it slides are pinned. That can leave one cell's modulus a fifth too high. The moduli are Voigt's averages, an upper bound. Neighbours are counted within 1.32 times the cation's usual distance to its three nearest anions, and their means are over the cations. The mean bond length averages each kind of bond's median. The formation energy is from the elements' crystals and molecules, whose runs had their own cutoff and k-meshes, with no correction. The electrons' responses are plain r²SCAN's. ε∞ is from our DFT code, by perturbation theory on a 3×3×3 mesh, with the cells as VASP had relaxed them. The ions' part of κ is VASP's, with Born charges from a finite field at one k-point. The spectrum is VASP's, of independent electrons on a 3×3×3 mesh, with the empty bands raised by HSE06's shift. Tauc's line is fitted where α is 30,000 to 200,000 per cm, and no gap is given where it ends well below the cells' lowest transitions. The index is at 633 nm, from our DFT code's ε∞, with that spectrum's dispersion.", "check_against_measurements": {"summary": "Against measurements on dense films and bulk glasses of oxides and oxynitrides, this method's mean error, and its root-mean-square error in a change, were: density 1% low and 5% (45 cases); Young's modulus 18% low and 21% (29 cases); index 1% high and 3% (34 cases); dielectric constant κ 3% low and 37% (76 cases); Tauc gap 13% low and 23% (31 cases, and 1 with no value). Over amorphous materials of all sorts, they were 1% high and 2% for 50 bond lengths, and 1% high and 13% for 53 coordination numbers. No formation energy or thermal conductivity was compared. Those cases had ε∞ from VASP's finite field at one k-point, so the index and κ with our DFT code's ε∞ haven't been compared with measurements.", "properties": {"density": {"bar": "met", "least_change_taken_as_resolved": "12%"}, "Young's modulus": {"bar": "missed, with an error in a change of 21% (23% among films), against a bar of 11% and 64% for predicting no change", "least_change_taken_as_resolved": "26%"}, "refractive index": {"bar": "missed, with an error in a change of 4.1% among films, against a bar of 3.5% and 19% for predicting no change", "least_change_taken_as_resolved": "7%"}, "dielectric constant κ": {"bar": "missed, with an error in a change of 37% (45% among films), against a bar of 15% and 90% for predicting no change", "least_change_taken_as_resolved": "57%"}, "mean bond length": {"bar": "missed, with an error in a change of 2.7% among films, against a bar of 2% and 22% for predicting no change", "least_change_taken_as_resolved": "4%"}, "mean coordination number": {"bar": "missed, with an error in a change of 13% (15% among films), against a bar of 10% and 69% for predicting no change", "least_change_taken_as_resolved": "17%"}}}, "density_g_per_cm3": {"mean": 6.538, "standard_error": 0.026, "cells": 6}, "youngs_modulus_gpa": {"mean": 104.303, "standard_error": 3.834, "cells": 6}, "refractive_index": {"mean": 2.138, "standard_error": 0.008, "cells": 4}, "static_dielectric_constant": {"mean": 14.784, "standard_error": 0.431, "cells": 4}, "mean_coordination": {"mean": 5.444, "standard_error": 0.029, "cells": 6}, "mean_bond_length_angstrom": {"mean": 2.117, "standard_error": 0.002, "cells": 6}, "formation_energy_ev_per_atom": {"mean": -1.782, "standard_error": 0.007, "cells": 6}, "reuss_lower_bound_on_youngs_modulus_gpa": 96.098, "neighbours": {"Ge": {"O": {"number": 4.367, "median_distance_angstrom": 1.778}}, "In": {"O": {"number": 5.603, "median_distance_angstrom": 2.156}}, "O": {"Ge": {"number": 0.358, "median_distance_angstrom": 1.778}, "In": {"number": 3.123, "median_distance_angstrom": 2.156}}}, "notes_on_the_results": {"remarks": ["1 of the 6 melts showed Bragg peaks at first, and ended amorphous only when cooled again, faster.", "HSE06's highest filled and lowest empty levels at Γ, which may be a defect's, lie 2.21, 2.27, 2.00, 2.40 eV apart in the cells. It puts the six levels on each side of the gap 1.08 eV further apart, on average, than r²SCAN does.", "No Tauc gap is given, since the fitted line ends below the cells' lowest transitions.", "The cells' own indices are 2.134, 2.143, 2.156, 2.120, and those cells' mean density is 6.545 g/cm³."]}, "run_times": ["melt and quench on the learned potential PET-MAD-S 1.6, 5 runs (100 atoms): 2,485 to 4,336 s each on 16 vCPUs (AMD EPYC, Intel Xeon).", "r²SCAN response to a field in our DFT code, 4 runs (100 atoms): 27 to 30 s each on one H100."]}